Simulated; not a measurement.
{"formula": "Rh2CrSi", "space_group": "I4/mmm", "property": "magnetocrystalline anisotropy and orbital moments", "method": {"name": "r²SCAN with spin–orbit coupling, in the projected form, by second variation, summed by tetrahedra", "program": "dft", "known_error": "On 20 ferromagnetic metals in our tests, given their measured structures and orders, it had the measured easy direction for 16 and the anisotropy constant within a factor of two for 10, but another order can reverse its sign. r²SCAN has no unique form for spins that can tilt. On 60 random magnets with small cells, in the DFT code but with smearing, older PAW data and coarser k-meshes, the spin–orbit part in its multicollinear form, which we trust less, differed from the projected form's by a median of 21%, and had the other sign for 6. In the projected form, second variation came within 10% of self-consistent runs for 56 of the 58 of those that had both."}, "notes": ["The anisotropy is for 0 K, and includes the dipolar energy. We haven't tested the orbital moments against measurements.", "The remaining notes are on the crystal's structure and ground state.", "r²SCAN can give a metal moments that are too large, or that the real one lacks, and can choose the wrong order."], "values": {"anisotropy_constant_MJ_per_m3": -2.79, "anisotropy_energy_meV_per_magnetic_atom": -0.91, "easy_plane_at_right_angles_to": "c", "direction_is_clear_of_the_k_point_error": true, "orbital_moments_μB": {"spins along c": {"Cr": 0.006}, "spins along a": {"Cr": 0.017}}}, "structure": {"cell": {"a": 3.898, "c": 6.868}, "sites": [["Rh", "4d", 0, 0.5, 0.25], ["Cr", "2a", 0, 0, 0], ["Si", "2b", 0, 0, 0.5]], "relaxed_in": "r²SCAN", "starting_structure": "a calculated one from the Alexandria database"}, "ground_state": {"method": "r²SCAN", "program": "dft", "energy_above_hull_meV_per_atom": 0, "magnetic_order": "antiferromagnetic"}, "notes_on_the_results": {"notes": ["In the calculated order, spins are parallel out to 3.90 Å, and opposed in all of the Cr–Cr pairs at 4.40 Å and in none at 5.51 Å. The real crystal's pattern can be another.", "Spin–orbit coupling is added to the collinear state by second variation. In r²SCAN the spin moments within atomic spheres are Cr ±2.73, Si ±0.07 μB.", "The spins lie in the plane at right angles to c. Along c they cost 0.91 meV per magnetic atom more, so K = −2.79 MJ/m³, to within about 0.05 from the k-points and how they are summed.", "In meV per magnetic atom, the energy along a less that along c is made of −0.86 from spin–orbit coupling in second variation with smearing, +0.00 from removing the smearing and −0.04 from the dipolar fields between the atoms (without a sample's shape). Half the change in each element's spin–orbit energy is Rh −0.87, Cr +0.00, Si +0.00. That splits what two elements cause together equally between them, and would add up to the first part if second order were exact.", "Orbital moments are means over a site's atoms, projected on orthogonalised (Löwdin) atomic orbitals, in second variation, and positive where parallel to the atom's spin.", "The dipolar part is summed over the spin density of the run without spin–orbit coupling. It leaves out each atom's field on itself, taking an atom to be all the points that lie nearest to it.", "In its projected form, r²SCAN sees the spin density only along the direction that is being tested, so a tilt of the spins away from that direction has no exchange field.", "The finest k-mesh has 3,456 points. The directions' energies are summed on it by tetrahedra, which have no smearing but converge more slowly with the k-mesh. The density, the spin and orbital moments and the elements' shares have a Gaussian smearing of 0.1 eV. The PAW data and the cutoff, of 528 eV, are the defaults of the DFT code."]}, "run_times": {"this_property": ["r²SCAN single point (8 atoms, 432 k-points, spin-polarised): 29 s on 4 vCPUs (Intel Xeon).", "NumPy and SciPy, dipolar sum over the spin density: 7 s on 4 vCPUs (Intel Xeon).", "r²SCAN single point with force-theorem magnetic anisotropy, continued from the converged state (8 atoms, 432 k-points, 3,456-point k-mesh for the non-self-consistent bands, spin-polarised): 4.5 min on 4 vCPUs (Intel Xeon).", "Together these used 21 vCPU-minutes."]}}